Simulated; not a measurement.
{"formula": "LiVMoO4Cl", "space_group": "P2_1/m", "property": "magnetic ground state among collinear orders", "method": {"name": "r²SCAN+U (U = 1 eV on V and 2.7 eV on Mo)", "program": "dft", "known_error": "On oxides and halides with a U in our tests, it told rightly whether a magnet has a net moment or is an antiferromagnet in 158 of 184, missed measured ordered moments by 0.3 μB on average, and gave an order to 10 of 11 that really have none. Its competing phases and elements may have used any of our builds. Put on one zero, their energies agreed within 0.13 meV per atom in nine of ten, but about one magnetic run in fifty ended in another state."}, "notes": ["The moments are spins alone, and a site's is that within a sphere whose radius is about 0.4 of its atom's shortest bond.", "A label such as O2 counts that element's sites, in the structure's order.", "In our tests on oxides, the gap in r²SCAN with a U missed measured ones by 0.5 eV on average, and was about as often too wide as too narrow."], "caution": "Some of these results are doubtful; see the notes after them.", "values": {"magnetic_order": "antiferromagnetic", "kind_of_order_is_decided_in_this_method": true, "net_moment_μB_per_formula_unit": 0.0, "site_moments_μB": {"V": [2.05, -2.05], "Mo": [0.11, -0.11], "O2": [0.05, -0.05]}, "list_of_orders": [{"order": "the ground state's order (spins opposed in all of the V–V pairs at 5.01 Å, half at 5.30 Å, none at 5.72 Å, all at 6.96 Å and none at 6.98 Å)", "energy_meV_per_magnetic_atom": -13.7}, {"order": "spins opposed in all of the V–V pairs at 5.01 Å, all at 5.30 Å, none at 5.72 Å, none at 6.96 Å and none at 6.98 Å", "energy_meV_per_magnetic_atom": -12.1}, {"order": "spins opposed in all of the V–V pairs at 5.01 Å, none at 5.30 Å, all at 5.72 Å, none at 6.96 Å and none at 6.98 Å", "energy_meV_per_magnetic_atom": -11.0}, {"order": "spins opposed in all of the V–V pairs at 5.01 Å, half at 5.30 Å, half at 5.72 Å, none at 6.96 Å and all at 6.98 Å", "energy_meV_per_magnetic_atom": -9.6}, {"order": "parallel spins", "energy_meV_per_magnetic_atom": 0}]}, "structure": {"cell": {"a": 4.999, "b": 6.979, "c": 6.961, "beta": 91.5}, "sites": [["Li", "2a", 0, 0, 0], ["V", "2e", 0.3047, 0.25, 0.2457], ["Mo", "2e", 0.502, 0.25, 0.7602], ["O", "2e", 0.2512, 0.25, 0.9432], ["O", "2e", 0.3408, 0.25, 0.5347], ["O", "4f", 0.2925, 0.5429, 0.2123], ["Cl", "2e", 0.8031, 0.25, 0.2309]], "relaxed_in": "r²SCAN+U (U = 1 eV on V and 2.7 eV on Mo)", "starting_structure": "a calculated one from the Open Quantum Materials Database"}, "ground_state": {"method": "r²SCAN+U", "program": "dft", "energy_above_hull_meV_per_atom": 125}, "notes_on_the_results": {"notes": ["By their coarse meshes of k-points, the list's energies can be several meV off.", "Spins are opposed in all of the V–V pairs at 5.00 Å and in half at 5.30 Å. The spins form alternating (1 0 −1) layers, 4.1 Å apart. The pairs that Cl bridges at over 140° are V–Cl–V at 5.00 Å (175°), all opposed.", "This is the lowest state found from 13 collinear starts. The list's distances and energies, per V, are from rougher runs with fewer k-points, on the structure relaxed from parallel spins. With the two compared states relaxed and with the full k-points, this state lies 14.3 meV per V below parallel spins. The list leaves out further states, from −6.6 up."]}}